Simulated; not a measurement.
{"formula": "Pt2CoGa", "space_group": "I4/mmm", "property": "magnetic ground state among collinear orders", "method": {"name": "r²SCAN", "program": "dft", "known_error": "On metals of V to Ni other than oxides and halides in our tests, it told rightly whether a magnet has a net moment or is an antiferromagnet in 82 of 96, made strong magnets' net moments 14% too large on average, and gave moments to 13 of 22 that have no magnetic order. Its competing phases and elements may have used one too. Put on one zero, their energies agreed within 0.13 meV per atom in nine of ten, but about one magnetic run in fifty ended in another state."}, "notes": ["The moments are spins alone, and a site's is that within a sphere whose radius is about 0.4 of its atom's shortest bond.", "The values with spin–orbit coupling rest on a further run, with no atom moved and the spins started along c. All the others leave it out.", "Moments that are too large can reverse the polarisation's sign, as they do in iron.", "r²SCAN puts the magnetic metals Cr, Fe and Co too low in energy beside many of their compounds, so one that has been made can seem unstable, most of all where that element is among its competing phases.", "In our tests r²SCAN made most magnetic metals' net moments too large, a few by over half. A weak moment can be several times too large, and even a large one may not be real."], "caution": "Some of these results are doubtful; see the notes after them.", "values": {"magnetic_order": "ferromagnetic", "kind_of_order_is_decided_in_this_method": true, "net_moment_μB_per_formula_unit": 2.19, "magnetisation_T": 0.46, "site_moments_μB": {"Pt": 0.15, "Co": 2.04, "Ga": -0.03}, "spin_polarisation_at_fermi_level_percent": -6, "with_spin_orbit": {"sizes_of_spin_moments_μB": {"Pt": 0.15, "Co": 2.02}, "net_spin_moment_μB_per_formula_unit": 2.18}, "without_it_on_the_same_k_points": {"sizes_of_spin_moments_μB": {"Pt": 0.16, "Co": 2.04}, "net_spin_moment_μB_per_formula_unit": 2.19}, "list_of_orders": [{"order": "parallel spins", "energy_meV_per_magnetic_atom": 0}, {"order": "spins opposed in all of the Co–Co pairs at 3.92 Å, half at 4.56 Å and all at 7.25 Å", "energy_meV_per_magnetic_atom": 65}, {"order": "spins opposed in half of the Co–Co pairs at 3.92 Å, 1/4 at 4.56 Å and none at 7.25 Å", "energy_meV_per_magnetic_atom": 77}, {"order": "spins opposed in all of the Co–Co pairs at 3.92 Å, half at 4.56 Å and none at 7.25 Å", "energy_meV_per_magnetic_atom": 100}]}, "structure": {"cell": {"a": 3.925, "c": 7.243}, "sites": [["Pt", "4d", 0, 0.5, 0.25], ["Co", "2a", 0, 0, 0], ["Ga", "2b", 0, 0, 0.5]], "relaxed_in": "r²SCAN", "starting_structure": "a calculated one from the Alexandria database"}, "ground_state": {"method": "r²SCAN", "program": "dft", "energy_above_hull_meV_per_atom": 2}, "notes_on_the_results": {"notes": ["By their coarse meshes of k-points, the list's energies can be several meV off.", "The polarisation is averaged over about 0.1 eV, and is negative since it favours the minority spin.", "This is the lowest state found from eight collinear starts. The list's distances and energies, per Co, are from rougher runs with fewer k-points, on the structure relaxed from parallel spins. With the two compared states relaxed and with the full k-points, the best other state of short period (spins opposed in all of the pairs at 3.92 Å, half at 4.56 Å and none at 7.25 Å) lies 95 meV per Co higher. An order that turns over less often, as with two layers up and two down, or unevenly, as with one spin in four, lies closer to parallel spins, at +65 meV per Co in the rougher runs, but isn't counted as the best other state. At least one more order whose period is longer than the shortest in its direction lies closer too, and isn't counted either. The list leaves out further states, from +117 up."]}}